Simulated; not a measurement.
{"formula": "Rb3Na3CdI8", "space_group": "R-3m", "property": "relaxed structure and formation energy", "method": {"name": "r²SCAN+rVV10", "program": "our DFT code"}, "notes": ["A learned potential took the relaxation's first steps, and DFT finished it. No distortion of lower symmetry was looked for, except any that an order of spins or orbitals brings, so the crystal may be unstable against one.", "The values with spin–orbit coupling rest on a further run, with no atom moved. All the others leave it out. In our tests on six compounds, our DFT code and VASP differed by 0.01 eV per atom on average in the coupling's effect on the formation energy.", "The hull is built from a list of measured and predicted phases of these elements, in the same method. Most of those were relaxed by a learned potential and then loosely by DFT, which in a few left the potential's cell as it was.", "A label such as I1 counts that element's sites, in the structure's order.", "The formation energy is relative to bcc Rb, bcc Na, hcp Cd and solid I₂.", "Our list of phases has no other structure of this formula, so none was compared.", "The gap of a halide in r²SCAN+rVV10 is typically 25 to 35% too narrow, by our tests.", "With spin–orbit coupling a gap in r²SCAN+rVV10 is usually too narrow, so it needn't be nearer the real one than the gap without."], "structure": {"cell": {"a": 9.266, "c": 25.009}, "sites": [["Rb", "9d", 0.5, 0, 0.5], ["Na", "9e", 0.5, 0, 0], ["Cd", "3a", 0, 0, 0], ["I", "6c", 0, 0, 0.2623], ["I", "18h", 0.1579, 0.8421, 0.0675]], "relaxed_in": "r²SCAN+rVV10", "before_relaxation": {"source": "a calculated one from the Alexandria database", "space_group": "R-3m", "cell": {"a": 9.497, "c": 25.449}, "sites": [["Rb", "9d", 0.5, 0, 0.5], ["Na", "9e", 0.5, 0, 0], ["Cd", "3a", 0, 0, 0], ["I", "6c", 0, 0, 0.2619], ["I", "18h", 0.1559, 0.8441, 0.0669]]}}, "values": {"formation_energy_eV_per_atom": -1.387, "energy_above_hull_meV_per_atom": 34, "cohesive_energy_eV_per_atom": 2.64, "band_gap_eV": 3.01, "gap_is_direct": false, "least_direct_gap_eV": 3.02, "density_g_per_cm3": 3.89, "volume_Å3_per_atom": 41.32, "magnetic_order": "none", "formation_energy_with_spin_orbit_eV_per_atom": -1.373, "band_gap_with_spin_orbit_eV": 2.71, "least_direct_gap_with_spin_orbit_eV": 2.71, "dimensions_of_bonding": 3, "is_polar": false, "nearest_neighbours_Å": {"Cd–I": 3.04, "Na–I": 3.21, "Rb–I": 3.59}, "neighbours": {"Rb": "6 I (2 at 3.59 and 4 at 3.60 Å) [RbI₆ octahedron, angles 75 to 105°]", "Na": "6 I (2 at 3.21 and 4 at 3.22 Å) [NaI₆ octahedron, angles 82 to 98°]", "Cd": "6 I at 3.04 Å [CdI₆ octahedron]", "I1": "3 Na at 3.21 Å and 3 Rb at 3.59 Å", "I2": "1 Cd at 3.04 Å, 2 Na at 3.22 Å and 2 Rb at 3.60 Å"}, "lowest_mixture_of_other_formulas": [{"formula": "Rb4CdI6", "space_group": "R-3c", "share_of_atoms": 0.489, "formation_energy_eV_per_atom": -1.447, "structure_is_by_analogy": true}, {"formula": "NaI", "space_group": "Fm-3m", "share_of_atoms": 0.4, "formation_energy_eV_per_atom": -1.472, "structure_is_from": "the Materials Project"}, {"formula": "RbCdI3", "space_group": "Pnma", "share_of_atoms": 0.111, "formation_energy_eV_per_atom": -1.129, "structure_is_by_analogy": true}], "energy_above_that_mixture_meV_per_atom": 34}, "notes_on_the_results": {"notes": ["Through its 6 I, Na shares edges with 4 Na and 2 Cd. Through its 6 I, Cd shares edges with 6 Na. That count leaves out Rb.", "No moments survive from a start with parallel spins.", "The band gap is indirect, from the zone-boundary point k = (0, 0.5, 1) to Γ. The least direct gap lies at Γ. Here k is in the reciprocal axes of the conventional cell."], "on_the_method": {"known_error": "On compounds with a large volume per atom in our tests, it missed measured formation enthalpies by 0.06 eV per atom and volumes by 1.7% on average. Its competing phases and elements may have used any of our builds. Put on one zero, their energies agreed within 0.13 meV per atom in nine of ten, but about one magnetic run in fifty ended in another state."}}, "run_times": {"relaxation_and_ground_state": ["The learned potential PET-MAD, first guess at the structure, which DFT may not use (15 atoms): 15 s on 4 vCPUs (AMD EPYC).", "Our DFT code, r²SCAN+rVV10 single point, 2 runs (15 atoms, 16 k-points): 11 s and 21 s (spin-polarised) on 4 vCPUs (Intel Xeon).", "Our DFT code, r²SCAN+rVV10 relaxation, 2 runs (15 atoms): 8 s (16 k-points, 5 steps) and 15 s (4×4×4 k-mesh, 2 steps) on 16 vCPUs (Intel Xeon).", "Our DFT code, r²SCAN+rVV10 single point with band energies (15 atoms, 16 k-points, bands at 26 k-points): 18 s on 16 vCPUs (Intel Xeon).", "Our DFT code, r²SCAN+rVV10 single point with band energies (15 atoms, 16 k-points, bands at 9 k-points): 17 s on 4 vCPUs (Intel Xeon).", "Our DFT code, r²SCAN+rVV10+SOC single point with band energies, 2 runs (15 atoms, 16 k-points): 15 s (with a search for the band edges over many further k-points) and 16 s (bands at 7 k-points) on 16 vCPUs (Intel Xeon).", "Together these used 23 vCPU-minutes."]}}